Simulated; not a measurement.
{"formula": "TiTaV2O6", "space_group": "P1", "property": "lattice thermal conductivity", "of": {"temperature_K": 600}, "method": {"name": "the phonons' Boltzmann equation with three-phonon, four-phonon and isotope scattering but none by spins, and wave-like tunnelling between branches, on forces from r²SCAN+U", "program": "The DFT code, phono3py 4.13 and FourPhonon 1.3, with our own scripts for the force constants", "known_error": "In our test of r²SCAN near 300 K on 44 crystals that are bonded in three dimensions, it lay typically 13% above single crystals' measured values and 50% above polycrystals', and one in ten was off by a factor of 2. None of those was a metal or a magnet, or held hydrogen."}, "notes": ["Ta and V are ordered here on sites with like surroundings, over which a real sample may mix them at random. The conductivity is the ordered model's. Scattering by disorder is left out, so the disordered alloy's may be several times lower, above all where it mixes unlike masses.", "The conductivity is a mean over directions, for the perfect lattice as it is at 0 K, whether or not that survives to this temperature.", "The force constants were fitted to the forces in 142 randomly displaced supercells, with Born charges found by perturbation theory with PBEsol+U, on the crystal as relaxed in that, with a U of 4 eV on Ti and 2.4 eV on V.", "The forces are those of the antiferromagnetic state that was calculated, at 0 K. Heat that the spins carry is left out, and so is their scattering of phonons. That scattering would lower the lattice's part, above all where the spins are disordered. In our test at 300 K, MnF₂, MnO and MnTe, and NiO and Fe₂O₃ with a U, came out at 0.7 to 1.4 times their measured conductivities, but Cr₂O₃ at 3.4 times.", "The strongest bonds set the cubic forces' share, which says little of a loosely held atom.", "The carriers' medians are weighted by the heat that each mode carries, and that of the free path needn't be the product of the other two. These medians follow whichever modes still carry the heat, so more scattering can raise them.", "Branches are counted from the lowest at each wavevector.", "The phonons' mesh has 1,089 wavevectors, and a listed mode's share of the heat is that of all its equivalent wavevectors together. The modes nearest Γ also stand for the longer waves that the mesh misses, so their shares, and those of the lowest frequencies, depend on the mesh.", "Tunnelling between branches is in the conductivity, and is left out of the shares of the heat and of the medians.", "An element's sites are numbered in the order in which the structure lists them.", "The heat capacity and the diffusivity too are the vibrations' alone.", "Wavevectors q are in the reciprocal axes of the conventional cell.", "The values leave out spin–orbit coupling.", "The remaining notes are on the crystal's structure and ground state.", "In our tests on oxides, the gap in r²SCAN with a U missed measured ones by 0.5 eV on average, and was about as often too wide as too narrow.", "r²SCAN+U can choose the wrong magnetic order, or give one to a crystal that really has none.", "With a U, an order of the d orbitals can distort a crystal far more than it really does."], "caution": "The crystal's structure or ground state is in some doubt; see the notes after the results.", "structure": {"cell": {"a": 5.17, "b": 5.182, "c": 5.594, "alpha": 89.44, "beta": 62.53, "gamma": 60.09}, "sites": [["Ti", "1a", 0, 0, 0], ["Ta", "1a", 0.9937, 0.4996, 0.4954], ["V", "1a", 0.3836, 0.3073, 0.9068], ["V", "1a", 0.388, 0.8087, 0.4067], ["O", "1a", 0.1645, 0.6049, 0.699], ["O", "1a", 0.171, 0.7216, 0.2022], ["O", "1a", 0.4913, 0.122, 0.2115], ["O", "1a", 0.5226, 0.8819, 0.6952], ["O", "1a", 0.8875, 0.3962, 0.2108], ["O", "1a", 0.8929, 0.2248, 0.7027]], "relaxed_in": "r²SCAN+U (U = 1.4 eV on Ti and 1 eV on V)", "starting_structure": "a calculated one from the Alexandria database"}, "values": {"conductivity_W_per_m_K": 5.7, "conductivity_by_axis_W_per_m_K": {"a": 5.1, "b": 5.3, "c": 6.0}, "principal_conductivities_W_per_m_K": [5.1, 5.5, 6.3], "isotopically_pure_conductivity_W_per_m_K": 5.7, "conductivity_in_100_nm_grains_W_per_m_K": 3.9, "conductivity_by_axis_within_one_100_nm_grain_W_per_m_K": {"a": 3.6, "b": 3.8, "c": 4.0}, "frequency_below_which_heat_is_carried_in_100_nm_grains_cm-1": {"50%": 82, "90%": 219}, "percent_of_heat_by_the_lowest_three_branches_in_100_nm_grains": 83, "lattice_thermal_diffusivity_mm2_per_s": 1.6, "isochoric_heat_capacity_MJ_per_m3_K": 3.49, "heat_carriers": {"median_free_path_nm": 36, "median_speed_km_per_s": 3.3, "median_lifetime_ps": 8.8, "percent_of_heat_capacity_that_carries_half_the_heat": 0.53}, "frequency_below_which_heat_is_carried_cm-1": {"50%": 64, "90%": 189}, "percent_of_heat_by_frequency_cm-1": {"0 to 25": 5, "25 to 50": 32, "50 to 75": 22, "75 to 100": 20, "100 to 125": 8, "125 to 150": 2, "150 to 175": 1, "175 to 200": 2, "200 to 225": 3, "225 to 250": 2, "over 250": 4}, "percent_of_heat_by_branch": {"1": 34, "2": 26, "3": 28, "4": 1, "5": 1, "6": 1, "7 to 30": 9}, "modes_that_carry_the_most_heat": [{"branch": 3, "at": "q = (0, 0, 1/9)", "equivalent_wavevectors": 2, "frequency_cm-1": 50, "speed_km_per_s": 6.2, "lifetime_ps": 40, "percent_of_heat": 3.8}, {"branch": 3, "at": "q = (0, 1/11, 0)", "equivalent_wavevectors": 2, "frequency_cm-1": 47, "speed_km_per_s": 6.5, "lifetime_ps": 30, "percent_of_heat": 2.9}, {"branch": 3, "at": "q = (1/11, 1/11, 0)", "equivalent_wavevectors": 2, "frequency_cm-1": 43, "speed_km_per_s": 6.0, "lifetime_ps": 34, "percent_of_heat": 2.9}, {"branch": 3, "at": "q = (1/11, 0, 1/9)", "equivalent_wavevectors": 2, "frequency_cm-1": 51, "speed_km_per_s": 6.5, "lifetime_ps": 20, "percent_of_heat": 2.0}, {"branch": 2, "at": "q = (1/11, 0, 0)", "equivalent_wavevectors": 2, "frequency_cm-1": 27, "speed_km_per_s": 3.4, "lifetime_ps": 71, "percent_of_heat": 1.8}, {"branch": 1, "at": "q = (1/11, 1/11, 1/9)", "equivalent_wavevectors": 2, "frequency_cm-1": 23, "speed_km_per_s": 2.9, "lifetime_ps": 82, "percent_of_heat": 1.5}, {"branch": 1, "at": "q = (0, 1/11, −1/9)", "equivalent_wavevectors": 2, "frequency_cm-1": 26, "speed_km_per_s": 3.0, "lifetime_ps": 77, "percent_of_heat": 1.5}, {"branch": 1, "at": "q = (1/11, 0, 0)", "equivalent_wavevectors": 2, "frequency_cm-1": 22, "speed_km_per_s": 2.8, "lifetime_ps": 74, "percent_of_heat": 1.3}], "heat_capacity_weighted_anharmonic_linewidth_percent_of_frequency": 3.1, "cubic_forces_at_classical_thermal_displacements_percent_of_harmonic": 25, "four_phonon_percent_of_heat_carrying_phonons_scattering": 6, "tunnelling_percent_of_conductivity": 8}, "ground_state": {"method": "r²SCAN+U", "program": "dft", "energy_above_hull_meV_per_atom": 22, "magnetic_order": "antiferromagnetic"}, "notes_on_the_results": {"notes": ["The direction of the lowest principal value lies 11° from a.", "The conductivity would be 5% higher without four-phonon scattering, and unchanged in the relaxation-time approximation.", "Our own correction for the longest sound waves, which phono3py's mesh samples poorly, gives 14% of the conductivity.", "The grains' walls are taken to scatter every phonon. The conductivity in grains includes 0.43 W/(m K) of tunnelling, which was calculated again with the walls' scattering added to the modes' widths. The values by axis within one grain include tunnelling.", "Tunnelling isn't calculated again for the mean values without four-phonon scattering and with one isotope of each element, but is held at 0.43 W/(m K).", "By the fitted force constants, the lowest optical mode at Γ is 172 cm⁻¹, with 44% of its kinetic energy on Ta, 36% on V (24% on V2 and 12% on V1) and 14% on O; and the lowest mode of the waves that double the cell, at q = (1/2, 1/2, 1/2), is 90 cm⁻¹, with 65% of its kinetic energy on Ta, 13% on O and 13% on V. A mode can be low because its atoms are heavy, so these shares needn't show which atom is held most loosely.", "A separate calculation of its harmonic spectrum, by frozen waves, found no imaginary mode at its own wavevectors.", "The remaining notes are on the crystal's structure and ground state.", "The crystal's relaxation began in space group R3 with 10 atoms in the primitive cell, and didn't keep that symmetry.", "The lowest calculated mixture of competing phases rests on the fitted energy of V, with which that metal's compounds are usually off by 0.1 eV for each of its atoms, and seldom by over 0.3. Alloys and other metal-rich compounds of V are left out in r²SCAN+U, and one of them might lower the mixture."]}, "run_times": {"this_property": ["Drawing of randomly displaced supercells: 5 s on 4 vCPUs (Intel Xeon).", "r²SCAN+U single point, 146 runs (spin-polarised): from 33 s (60 atoms, 12 k-points) to 5.0 min (100 atoms, 18 k-points) on 16 vCPUs, summing to 3.6 h.", "PBEsol+U single point, 4 runs (20 atoms, spin-polarised): from 12 s (24 k-points, light settings) to 57 s (48 k-points) on 4 vCPUs (Intel Xeon), summing to 2.0 min.", "PBEsol+U single point (20 atoms, 168 k-points, spin-polarised): 26 s on 16 vCPUs (AMD EPYC).", "PBEsol+U search for the lowest filling of the orbitals, 2 runs (20 atoms, 12 k-points, spin-polarised, light settings): 13 to 72 s each on 4 vCPUs (Intel Xeon).", "PBEsol+U relaxation (20 atoms, 48 k-points, spin-polarised, 6 steps): 27 s on 16 vCPUs (AMD EPYC).", "PBEsol+U single point with band energies, 2 runs (20 atoms, 168 k-points, spin-polarised): 20 s (bands at 22 k-points) and 51 s (bands at 134 k-points) on 16 vCPUs (AMD EPYC).", "PBEsol+U DFPT permittivity and Born charges with their ground state (20 atoms, 96 k-points, further k-points of its own for the field's response, spin-polarised): 2.8 min on 16 vCPUs (AMD EPYC).", "phono3py and FourPhonon, phonon Boltzmann transport with three-phonon scattering and randomly sampled four-phonon processes, after a fit of force constants to given forces (10 atoms, 1,089 three-phonon q-points): 25 min on 16 vCPUs (AMD EPYC).", "Together these used 65 vCPU-hours."]}}